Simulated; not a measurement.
{"formula": "Ba2MnI6", "space_group": "P2_1/c", "property": "relaxed structure and formation energy", "method": {"name": "r²SCAN+U+rVV10 (U = 1.7 eV on Mn)", "program": "our DFT code", "known_error": "On oxides and halides with a U in our tests, it missed measured formation enthalpies by 0.03 eV per atom and volumes by 2% on average. Its competing phases and elements may have used any of our builds. Put on one zero, their energies agreed within 0.13 meV per atom in nine of ten, but about one magnetic run in fifty ended in another state."}, "notes": ["A learned potential took the relaxation's first steps, and DFT finished it. No distortion of lower symmetry was looked for, except any that an order of spins or orbitals brings, so the crystal may be unstable against one.", "The values with spin–orbit coupling rest on a further run, with no atom moved and the spins started along c. All the others leave it out. In our tests on six compounds, our DFT code and VASP differed by 0.01 eV per atom on average in the coupling's effect on the formation energy.", "The hull is built from a list of measured and predicted phases of these elements, in the same method. Most of those were relaxed by a learned potential and then loosely by DFT, which in a few left the potential's cell as it was.", "The energies of the metals with a U, and of O₂, F₂ and Cl₂, each have a shift that is fitted to measured formation enthalpies.", "A label such as I1 counts that element's sites, in the structure's order.", "The formation energy is relative to bcc Ba, Mn's fitted energy and solid I₂.", "Our list of phases has no other structure of this formula, so none was compared.", "In our tests on five chlorides and bromides, the gap in r²SCAN with a U was up to 1.5 eV too narrow.", "With spin–orbit coupling a gap in r²SCAN+U+rVV10 is usually too narrow, so it needn't be nearer the real one than the gap without.", "r²SCAN+U+rVV10 can choose the wrong magnetic order, or give one to a crystal that really has none."], "caution": "Some of these results are doubtful; see the notes after them.", "structure": {"cell": {"a": 7.507, "b": 8.805, "c": 13.117, "beta": 124.05}, "sites": [["Ba", "4e", 0.29, 0.1099, 0.7448], ["Mn", "2a", 0, 0, 0], ["I", "4e", 0.1512, 0.019, 0.2542], ["I", "4e", 0.2126, 0.6971, 0.0503], ["I", "4e", 0.3781, 0.1701, 0.0506]], "relaxed_in": "r²SCAN+U+rVV10 (U = 1.7 eV on Mn)", "before_relaxation": {"source": "a calculated one from the Alexandria database", "space_group": "P2_1/c", "cell": {"a": 7.758, "b": 8.921, "c": 13.346, "beta": 124.58}, "sites": [["Ba", "4e", 0.2832, 0.1099, 0.7445], ["Mn", "2a", 0, 0, 0], ["I", "4e", 0.1428, 0.0212, 0.2494], ["I", "4e", 0.2137, 0.701, 0.0526], ["I", "4e", 0.3693, 0.1647, 0.0524]]}}, "values": {"formation_energy_eV_per_atom": -1.676, "energy_above_hull_meV_per_atom": 3, "band_gap_eV": 3.42, "gap_is_direct": false, "least_direct_gap_eV": 3.49, "density_g_per_cm3": 5.04, "volume_Å3_per_atom": 39.91, "magnetic_order": "antiferromagnetic", "kind_of_order_is_decided_in_this_method": true, "net_moment_μB_per_formula_unit": 0.0, "formation_energy_with_spin_orbit_eV_per_atom": -1.659, "band_gap_with_spin_orbit_eV": 3.26, "dimensions_of_bonding": 3, "is_polar": false, "nearest_neighbours_Å": {"Mn–I": 2.86, "Ba–I": 3.45}, "neighbours": {"Ba": "9 I (8 at 3.45 to 3.72 and 1 at 4.34 Å)", "Mn": "6 I (2 at 2.86, 2 at 2.94 and 2 at 2.99 Å) [MnI₆ octahedron, angles 86 to 94°]", "I1": "1 Mn at 2.86 Å and 3 Ba (1 at 3.45, 1 at 3.51 and 1 at 4.34 Å)", "I2": "1 Mn at 2.99 Å and 3 Ba (1 at 3.54, 1 at 3.58 and 1 at 3.67 Å)", "I3": "1 Mn at 2.94 Å and 3 Ba (1 at 3.46, 1 at 3.54 and 1 at 3.72 Å)"}, "lowest_mixture_of_other_formulas": [{"formula": "BaI2", "space_group": "Pnma", "share_of_atoms": 0.667, "formation_energy_eV_per_atom": -2.096, "structure_is_from": "the Materials Project"}, {"formula": "MnI2", "space_group": "P-3m1", "share_of_atoms": 0.333, "formation_energy_eV_per_atom": -0.848, "structure_is_from": "the Materials Project"}], "energy_above_that_mixture_meV_per_atom": 3}, "notes_on_the_results": {"notes": ["Through its 9 I, Ba shares faces with 2 Ba and 2 Mn, edges with 2 Ba and 1 Mn, and corners with 8 Ba and 1 Mn. Through its 6 I, Mn shares faces with 4 Ba, edges with 2 Ba, and corners with 2 Ba.", "The relaxed crystal is itself among the listed phases, one from Alexandria.", "The spins lie 7.5 Å or more apart and hardly couple, so they would be paramagnetic at all but the lowest temperatures.", "Occupations of the d shells' natural orbitals, out of 1 for each spin, with U = 1.7 eV on Mn: Mn, majority 1.00 × 5 and minority 0.12, 0.10, 0.02 × 3.", "The band gap is indirect, from the zone-boundary point k = (0, 0.5, 0) to the zone-boundary point k = (0.5, 0, 0). The least direct gap lies at the zone-boundary point k = (0.5, 0, 0). Here k is in the reciprocal axes of the conventional cell.", "Its band edges weren't searched for again with spin–orbit coupling, so its gap with that may be too wide."]}, "run_times": {"relaxation_and_ground_state": ["The learned potential PET-OMat, first guess at the structure, which DFT may not use (18 atoms): 17 s on 4 vCPUs (Intel Xeon).", "Our DFT code, r²SCAN+U+rVV10 single point, 10 runs (spin-polarised): from 5 s (18 atoms, 18 k-points, light settings) to 25 s (36 atoms, 9 k-points, light settings) on 16 vCPUs, summing to 2.1 min.", "Our DFT code, r²SCAN+U+rVV10 relaxation, 3 runs (18 atoms, spin-polarised): from 30 s to 97 s (both of those: 60 k-points, 2 steps) on 16 vCPUs, summing to 2.8 min.", "Our DFT code, r²SCAN+U+rVV10 single point with band energies, 4 runs (18 atoms, spin-polarised): from 11 s (12 k-points, bands at 16 k-points) to 1.7 min (60 k-points, bands at 53 k-points) on 16 vCPUs, summing to 4.2 min.", "Our DFT code, r²SCAN+U+rVV10+SOC single point with band energies (18 atoms, 12 k-points, bands at 16 k-points): 1.7 min on 16 vCPUs (Intel Xeon).", "Together these used 2.9 vCPU-hours."]}}